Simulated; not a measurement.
{"formula": "CoPdSb", "space_group": "P4/nmm", "property": "band gap", "method": {"name": "HSE06, without phonons or spin–orbit coupling, but for the values that name the coupling", "program": "dft", "known_error": "In our tests HSE06 closed several narrow gaps, of up to 0.3 eV, and an optical one of 0.75 eV. A zero can also be false where the real crystal has a lower symmetry."}, "notes": ["The remaining notes are on the crystal's structure and ground state.", "r²SCAN puts the magnetic metals Cr, Fe and Co too low in energy beside many of their compounds, so one that has been made can seem unstable, most of all where that element is among its competing phases."], "values": {"band_gap_eV": 0.0, "band_gap_with_spin_orbit_eV": 0.0}, "structure": {"origin_choice": 2, "cell": {"a": 3.894, "c": 6.322}, "sites": [["Co", "2a", 0.75, 0.25, 0], ["Pd", "2c", 0.25, 0.25, 0.3354], ["Sb", "2c", 0.25, 0.25, 0.7537]], "relaxed_in": "r²SCAN", "starting_structure": "a calculated one from the Alexandria database"}, "ground_state": {"method": "r²SCAN", "program": "dft", "energy_above_hull_meV_per_atom": 183, "band_gap_eV": 0.0, "band_gap_with_spin_orbit_eV": 0.0, "magnetic_order": "none"}, "notes_on_the_results": {"notes": ["When HSE06 is made self-consistent with spin–orbit coupling, there is still no gap."]}, "run_times": {"this_property": ["HSE06 single point with band energies (6 atoms, 245 k-points, bands at 6 k-points): 14 s on 16 vCPUs (AMD EPYC).", "r²SCAN+SOC single point with band energies (6 atoms, 294 k-points, with a search for the band edges over many further k-points): 8 s on 16 vCPUs (AMD EPYC).", "HSE06+SOC single point with band energies (6 atoms, 245 k-points, bands at 2 k-points): 2.9 min on 16 vCPUs (AMD EPYC).", "Together these used 53 vCPU-minutes."]}}